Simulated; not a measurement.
{"formula": "Hf4SiC2Sb", "space_group": "P-6m2", "property": "relaxed structure and formation energy", "method": {"name": "r²SCAN", "program": "dft", "known_error": "On alloys and other crystals with few anions or none in our tests, it missed measured formation enthalpies by 0.05 eV per atom and volumes by 1.5% on average. Its competing phases and elements may have used any of our builds. Put on one zero, their energies agreed within 0.13 meV per atom in nine of ten, but about one magnetic run in fifty ended in another state."}, "notes": ["A learned potential took the relaxation's first steps, and DFT finished it. No distortion of lower symmetry was looked for, except any that an order of spins or orbitals brings, so the crystal may be unstable against one.", "The values with spin–orbit coupling rest on a further run, with no atom moved. All the others leave it out.", "The hull is built from a list of measured and predicted phases of these elements, in the same method. Most of those were relaxed by a learned potential and then loosely by DFT, which in a few left the potential's cell as it was.", "In our tests the cohesive energies of 22 transition metals missed by 0.4 eV per atom on average, and a compound carries its elements' errors in proportion.", "The states at the Fermi level are averaged over about 0.1 eV.", "A label such as Hf1 counts that element's sites, in the structure's order.", "Our list of phases has no other structure of this formula, so none was compared."], "structure": {"cell": {"a": 3.337, "c": 13.559}, "sites": [["Hf", "2g", 0, 0, 0.3326], ["Hf", "2h", "1/3", "2/3", 0.1497], ["Si", "1a", 0, 0, 0], ["C", "2i", "2/3", "1/3", 0.2423], ["Sb", "1d", "1/3", "2/3", 0.5]], "relaxed_in": "r²SCAN", "before_relaxation": {"source": "a calculated one from the Open Quantum Materials Database", "space_group": "P-6m2", "cell": {"a": 3.334, "c": 13.698}, "sites": [["Hf", "2g", 0, 0, 0.3315], ["Hf", "2h", "1/3", "2/3", 0.1499], ["Si", "1a", 0, 0, 0], ["C", "2i", "2/3", "1/3", 0.2419], ["Sb", "1d", "1/3", "2/3", 0.5]]}}, "values": {"formation_energy_eV_per_atom": -0.821, "energy_above_hull_meV_per_atom": 92, "cohesive_energy_eV_per_atom": 6.81, "band_gap_eV": 0.0, "states_at_fermi_level_per_eV_per_atom": 0.43, "unenhanced_sommerfeld_coefficient_mJ_per_K2_per_mol_of_atoms": 1.01, "density_g_per_cm3": 11.27, "volume_Å3_per_atom": 16.35, "magnetic_order": "none", "formation_energy_with_spin_orbit_eV_per_atom": -0.823, "band_gap_with_spin_orbit_eV": 0.0, "states_at_fermi_level_with_spin_orbit_per_eV_per_atom": 0.43, "dimensions_of_bonding": 3, "is_polar": false, "nearest_neighbours_Å": {"Hf–C": 2.28, "Hf–Si": 2.8, "Hf–Sb": 2.98}, "neighbours": {"Hf1": "3 C at 2.28 Å, 3 Sb at 2.98 Å and 9 Hf (3 at 3.14 and 6 at 3.34 Å)", "Hf2": "3 C at 2.30 Å, 3 Si at 2.80 Å and 9 Hf (3 at 3.14 and 6 at 3.34 Å)", "Si": "6 Hf at 2.80 Å [trigonal prism]", "C": "6 Hf (3 at 2.28 and 3 at 2.30 Å) [CHf₆ octahedron, angles 87 to 94°]", "Sb": "6 Hf at 2.98 Å and 6 Sb at 3.34 Å [anticuboctahedron]"}, "shortest_distances_of_other_pairs_Å": {"Si–Si": 3.34}, "lowest_mixture_of_other_formulas": [{"formula": "HfC", "space_group": "Fm-3m", "share_of_atoms": 0.5, "formation_energy_eV_per_atom": -1.086, "structure_is_from": "the Materials Project"}, {"formula": "HfSb", "space_group": "Cmcm", "share_of_atoms": 0.25, "formation_energy_eV_per_atom": -0.624, "structure_is_from": "the Materials Project"}, {"formula": "HfSi", "space_group": "Pnma", "share_of_atoms": 0.25, "formation_energy_eV_per_atom": -0.857, "structure_is_from": "the Materials Project"}], "energy_above_that_mixture_meV_per_atom": 92}, "notes_on_the_results": {"notes": ["Through its 3 C, each Hf shares edges with 3 Hf, and corners with 9 Hf (Hf–C–Hf 93 to 179°). That count leaves out Si and Sb.", "The formation energy is relative to hcp Hf, diamond Si, graphite and rhombohedral Sb.", "No lower state came from starting with parallel spins."]}, "run_times": {"relaxation_and_ground_state": ["The learned potential PET-MAD, first guess at the structure, which DFT may not use (8 atoms): 15 s on 4 vCPUs (Intel Xeon).", "r²SCAN single point, 5 runs (8 atoms): from 15 s (363 k-points, light settings) to 45 s (900 k-points) on 4 vCPUs (Intel Xeon), summing to 2.0 min.", "r²SCAN relaxation (8 atoms, 363 k-points, 5 steps): 25 s on 4 vCPUs (Intel Xeon).", "r²SCAN relaxation (8 atoms, 900 k-points, 4 steps): 15 s on 16 vCPUs (Intel Xeon).", "r²SCAN single point with band energies (8 atoms, 432 k-points, bands at 150 k-points): 28 s on 4 vCPUs (Intel Xeon).", "r²SCAN single point with density of states (8 atoms, 243 k-points, 1,944-point k-mesh for the density of states): 45 s on 4 vCPUs (Intel Xeon).", "r²SCAN+SOC single point with density of states (8 atoms, 243 k-points, 1,944-point k-mesh for the density of states): 31 s on 16 vCPUs (Intel Xeon).", "Together these used 28 vCPU-minutes."]}}